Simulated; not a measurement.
{"formula": "AgInS2", "space_group": "I-42d", "property": "shifts of the vibrations at Γ with pressure", "method": {"name": "harmonic modes at Γ, from force constants by perturbation theory in r²SCAN, in cells with 2% less and more volume, with the shape and atoms relaxed", "program": "The DFT code, with our own scripts for the modes and their slopes", "known_error": "In our tests on 14 insulators without moments, half of 62 measured slopes, all under 10 cm⁻¹ per GPa, were met within 0.4, and nine in ten within 1.1."}, "notes": ["A Grüneisen parameter is −d ln ν/d ln V, and a slope is that times the frequency over the bulk modulus, both at zero pressure and 0 K.", "Under 50 cm⁻¹ neither a Grüneisen parameter nor a slope counts as a value, since a small error in the forces can change them much.", "In our tests, two codes' Grüneisen parameters differed by up to 0.15 for lines above 170 cm⁻¹, and mostly by up to 0.4 for those from 90 to 150, and none under 90 was compared. For a line near 90 cm⁻¹ that pressure softens fast, they were −5.9 and −4.4.", "Polar modes are taken at their transverse frequencies.", "The remaining notes are on the crystal's structure and ground state.", "r²SCAN puts Cu's and Ag's filled d levels too high, so such a compound's gap is typically 0.6 to 1.1 eV too narrow, and can close."], "values": {"highest_mode_slope_cm-1_per_GPa": 5.8, "highest_mode_gruneisen_parameter": 1.05, "least_gruneisen_parameter_of_modes_from_50_cm-1": -0.4, "modes": [{"frequency_cm-1": 32, "symmetry": "E", "allowed_in": "Raman and infrared", "gruneisen_parameter": null, "slope_cm-1_per_GPa": null, "kinetic_energy_and_motion": "Ag 80%"}, {"frequency_cm-1": 51, "symmetry": "B2", "allowed_in": "Raman and infrared", "gruneisen_parameter": -0.4, "slope_cm-1_per_GPa": -0.3, "kinetic_energy_and_motion": "Ag 53%, In 39%"}, {"frequency_cm-1": 55, "symmetry": "B1", "allowed_in": "Raman", "gruneisen_parameter": 0.9, "slope_cm-1_per_GPa": 0.8, "kinetic_energy_and_motion": "Ag 83%"}, {"frequency_cm-1": 73, "symmetry": "E", "allowed_in": "Raman and infrared", "gruneisen_parameter": 0.1, "slope_cm-1_per_GPa": 0.1, "kinetic_energy_and_motion": "In 58%, Ag 33%"}, {"frequency_cm-1": 119, "symmetry": "E", "allowed_in": "Raman and infrared", "gruneisen_parameter": 1.6, "slope_cm-1_per_GPa": 3.2, "kinetic_energy_and_motion": "In 53%, Ag 37%"}, {"frequency_cm-1": 140, "symmetry": "B1", "allowed_in": "Raman", "gruneisen_parameter": 0.7, "slope_cm-1_per_GPa": 1.8, "kinetic_energy_and_motion": "In 74%, Ag 16%"}, {"frequency_cm-1": 192, "symmetry": "B2", "allowed_in": "Raman and infrared", "gruneisen_parameter": 2.1, "slope_cm-1_per_GPa": 6.8, "kinetic_energy_and_motion": "S 83%; stretches Ag–S"}, {"frequency_cm-1": 209, "symmetry": "E", "allowed_in": "Raman and infrared", "gruneisen_parameter": 2.31, "slope_cm-1_per_GPa": 8.2, "kinetic_energy_and_motion": "S 84%; stretches Ag–S"}, {"frequency_cm-1": 232, "symmetry": "A2", "allowed_in": "neither Raman nor infrared", "gruneisen_parameter": 1.86, "slope_cm-1_per_GPa": 7.3, "kinetic_energy_and_motion": "S 100%; stretches Ag–S"}, {"frequency_cm-1": 272, "symmetry": "A1", "allowed_in": "Raman", "gruneisen_parameter": 1.49, "slope_cm-1_per_GPa": 6.8, "kinetic_energy_and_motion": "S 100%; stretches Ag–S and In–S"}, {"frequency_cm-1": 273, "symmetry": "E", "allowed_in": "Raman and infrared", "gruneisen_parameter": 1.52, "slope_cm-1_per_GPa": 7.1, "kinetic_energy_and_motion": "S 75%, In 24%; stretches In–S"}, {"frequency_cm-1": 297, "symmetry": "B1", "allowed_in": "Raman", "gruneisen_parameter": 1.47, "slope_cm-1_per_GPa": 7.4, "kinetic_energy_and_motion": "S 86%; stretches In–S and Ag–S"}, {"frequency_cm-1": 315, "symmetry": "B2", "allowed_in": "Raman and infrared", "gruneisen_parameter": 1.27, "slope_cm-1_per_GPa": 6.8, "kinetic_energy_and_motion": "S 87%; stretches In–S"}, {"frequency_cm-1": 318, "symmetry": "E", "allowed_in": "Raman and infrared", "gruneisen_parameter": 1.3, "slope_cm-1_per_GPa": 7.0, "kinetic_energy_and_motion": "S 87%; stretches In–S"}, {"frequency_cm-1": 324, "symmetry": "A2", "allowed_in": "neither Raman nor infrared", "gruneisen_parameter": 1.05, "slope_cm-1_per_GPa": 5.8, "kinetic_energy_and_motion": "S 100%; stretches In–S"}], "bulk_modulus_GPa": 59, "percent_change_of_axes_for_1_percent_of_volume": {"a": 0.33, "c": 0.35}}, "measured": ["Measured: bulk modulus 54.1 GPa (chalcopyrite)."], "structure": {"cell": {"a": 5.897, "c": 11.328}, "sites": [["Ag", "4a", 0, 0, 0], ["In", "4b", 0, 0, 0.5], ["S", "8d", 0.2618, 0.25, 0.125]], "relaxed_in": "r²SCAN", "starting_structure": "a measured one from the Crystallography Open Database"}, "ground_state": {"method": "r²SCAN", "program": "dft", "energy_above_hull_meV_per_atom": 0, "magnetic_order": "none"}, "notes_on_the_results": {"notes": ["A separate calculation of its harmonic spectrum, by frozen waves, found no imaginary mode at its own wavevectors."]}, "run_times": {"this_property": ["r²SCAN relaxation in a fixed cell, 5 runs (8 atoms, 200 k-points): from 11 s (1 step) to 23 s (3 steps) on 4 vCPUs (AMD EPYC), summing to 79 s.", "r²SCAN DFPT Γ-point phonons with their ground state, 4 runs (8 atoms): from 30 s (147 k-points) to 60 s (432 k-points) on 16 vCPUs (AMD EPYC), summing to 3.1 min.", "Together these used 54 vCPU-minutes."]}}